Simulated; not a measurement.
{"formula": "LaYAc2O6", "space_group": "P2_1/c", "property": "relaxed structure and formation energy", "method": {"name": "r²SCAN", "program": "dft", "known_error": "On oxides and halides in our tests, it missed measured formation enthalpies by 0.07 eV per atom and volumes by 1% on average."}, "notes": ["A learned potential took the relaxation's first steps, and DFT finished it. No distortion of lower symmetry was looked for, except any that an order of spins or orbitals brings, so the crystal may be unstable against one.", "The values with spin–orbit coupling rest on a further run, with no atom moved. All the others leave it out.", "The hull is built from a list of measured and predicted phases of these elements, in the same method. Most of those were relaxed by a learned potential and then loosely by DFT, which in a few left the potential's cell as it was.", "In our tests the cohesive energies of 22 transition metals missed by 0.4 eV per atom on average, and a compound carries its elements' errors in proportion.", "A label such as O1 counts that element's sites, in the structure's order.", "The formation energy is relative to double hcp La, hcp Y (ferromagnetic in r²SCAN, unlike the real metal; the moments lower that metal by about 40 meV per Y atom), fcc Ac and O₂ molecules.", "Our list of phases has no other structure of this formula, so none was compared.", "Actinium has no stable isotope, so this crystal is radioactive.", "The gap in r²SCAN is typically 20 to 30% too narrow, by our tests."], "structure": {"cell": {"a": 6.102, "b": 6.311, "c": 10.732, "beta": 124.36}, "sites": [["La", "2a", 0, 0, 0], ["Y", "2d", 0.5, 0, 0.5], ["Ac", "4e", 0.2649, 0.0492, 0.7482], ["O", "4e", 0.13, 0.0625, 0.2596], ["O", "4e", 0.2691, 0.6892, 0.0668], ["O", "4e", 0.3864, 0.2039, 0.0739]], "relaxed_in": "r²SCAN", "before_relaxation": {"source": "a calculated one from the Alexandria database", "space_group": "P2_1/c", "cell": {"a": 6.121, "b": 6.332, "c": 10.805, "beta": 124.25}, "sites": [["La", "2a", 0, 0, 0], ["Y", "2d", 0.5, 0, 0.5], ["Ac", "4e", 0.2647, 0.0483, 0.7475], ["O", "4e", 0.1275, 0.0651, 0.2589], ["O", "4e", 0.2686, 0.6901, 0.0675], ["O", "4e", 0.3867, 0.2036, 0.0759]]}}, "values": {"formation_energy_eV_per_atom": -3.653, "energy_above_hull_meV_per_atom": 41, "cohesive_energy_eV_per_atom": 6.87, "band_gap_eV": 4.68, "gap_is_direct": false, "least_direct_gap_eV": 4.79, "density_g_per_cm3": 7.57, "volume_Å3_per_atom": 17.06, "magnetic_order": "none", "formation_energy_with_spin_orbit_eV_per_atom": -3.651, "band_gap_with_spin_orbit_eV": 4.64, "least_direct_gap_with_spin_orbit_eV": 4.71, "dimensions_of_bonding": 3, "is_polar": false, "nearest_neighbours_Å": {"Y–O": 2.25, "La–O": 2.39, "Ac–O": 2.47}, "neighbours": {"La": "6 O (4 at 2.39 and 2 at 2.46 Å) [LaO₆ octahedron, angles 85 to 95°]", "Y": "6 O (2 at 2.25, 2 at 2.28 and 2 at 2.31 Å) [YO₆ octahedron, angles 87 to 93°]", "Ac": "8 O at 2.47 to 3.28 Å [1 more O at 3.81 Å]", "O1": "1 Y at 2.31 Å, 1 La at 2.46 Å and 2 Ac at 2.47 and 2.61 Å", "O2": "1 Y at 2.25 Å, 1 La at 2.39 Å and 3 Ac (1 at 2.47, 1 at 2.89 and 1 at 3.22 Å)", "O3": "1 Y at 2.28 Å, 1 La at 2.39 Å and 3 Ac (1 at 2.48, 1 at 2.84 and 1 at 3.28 Å)"}, "shortest_distances_of_other_pairs_Å": {"La–Ac": 3.6, "Y–Ac": 3.62}, "lowest_mixture_of_other_formulas": [{"formula": "YAcO3", "space_group": "Pnma", "share_of_atoms": 0.5, "formation_energy_eV_per_atom": -3.748, "structure_is_by_analogy": true}, {"formula": "Ac2O3", "space_group": "P-3m1", "share_of_atoms": 0.25, "formation_energy_eV_per_atom": -3.6, "structure_is_from": "the Materials Project"}, {"formula": "La2O3", "space_group": "P-3m1", "share_of_atoms": 0.25, "formation_energy_eV_per_atom": -3.683, "structure_is_from": "the Materials Project"}], "energy_above_that_mixture_meV_per_atom": 41}, "notes_on_the_results": {"notes": ["Through its 6 O, La shares faces with 2 Ac, edges with 4 Ac, and corners with 6 Y and 2 Ac. Through its 6 O, Y shares faces with 2 Ac, edges with 4 Ac, and corners with 6 La and 2 Ac. Through its 8 O, Ac shares faces with 1 La and 1 Y, edges with 2 La, 2 Y and 4 Ac, and corners with 1 La, 1 Y and 6 Ac.", "No moments survive from a start with parallel spins.", "The band gap is indirect, from a point near k = (0.31, 0.02, −0.4) to Γ. The least direct gap lies at Γ. Here k is in the reciprocal axes of the conventional cell."]}, "run_times": {"relaxation_and_ground_state": ["The learned potential PET-MAD, first guess at the structure, which DFT may not use (20 atoms): 12 s on 4 vCPUs (Intel Xeon).", "r²SCAN single point, 2 runs (20 atoms): 10 s (24 k-points) and 36 s (36 k-points, spin-polarised) on 4 vCPUs (AMD EPYC).", "r²SCAN single point (20 atoms, 120 k-points): 17 s on 16 vCPUs (Intel Xeon).", "r²SCAN relaxation (20 atoms, 36 k-points, 8 steps): 58 s on 16 vCPUs (Intel Xeon).", "r²SCAN single point with band energies, 3 runs (20 atoms, 36 k-points): from 13 s (bands at 30 k-points) to 19 s (bands at 44 k-points) on 16 vCPUs, summing to 47 s.", "r²SCAN+SOC single point with band energies (20 atoms, 24 k-points, bands at 15 k-points): 1.9 min on 16 vCPUs (Intel Xeon).", "Together these used 67 vCPU-minutes."]}}